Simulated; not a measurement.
{"formula": "NaGaO2", "space_group": "Pna2_1", "property": "point defect", "of": {"defect": "Mn on Ga's site"}, "method": {"name": "HSE06 supercell at one k-point, with the atoms held where r²SCAN left them after a search in PBEsol, and corrected for its size", "program": "VASP 6.6.1, with our DFT code for the band gap and the permittivities, and pydefect 0.10.1 for the correction", "known_error": "Twelve levels of V to Ni in five semiconductors, none an oxide or halide, lay 0.2 eV too near the valence band on average and up to 0.75."}, "notes": ["Charges from +4 to −2 were calculated, in a supercell of 64 atoms whose images lie 10.5 Å apart. There, at one mean-value k-point, away from Γ, VASP relaxed 39 defect structures with PBEsol, and then, with r²SCAN, the best at each charge that the defect held. A relaxation stops, often at its first step in the second functional, once it is predicted to gain under 4 meV more in the first or 8 meV in the second, and that gain is counted. One that runs out of steps may have up to 50 meV left. The size correction (after Kumagai and Oba) uses a static permittivity of 5.3 to 6.8 by axis.", "VASP then ran HSE06 on five of the defect's structures and on the perfect cell, with the atoms held. Those are the states that were stable in r²SCAN or might become so, with any other spin that lay lowest in PBEsol but that neither of the two could hold, and the hybrid hasn't tested any other charge. The valence-band top is the perfect cell's highest level, moved by r²SCAN's step from its k-point to the true top, and the gap of 4.7 eV is HSE06's by our DFT code.", "Where Mn has a partly filled d or f shell, its levels are less sure, since its structures and spins come from semilocal functionals, and a hybrid too can misplace such a shell.", "Only the nearest neighbours are listed, so longer bonds may be left out.", "The remaining notes are on the crystal's structure and ground state.", "The gap in r²SCAN is typically 20 to 30% too narrow, by our tests."], "caution": "Some of these results are doubtful; see the notes after them.", "values": {"host_band_gap_eV": 4.66, "stable_charges": [2, 1, 0, -1], "transition_levels": [{"charges": "+2/+1", "above_valence_band_eV": 0.69, "below_conduction_band_eV": 3.96}, {"charges": "+1/0", "above_valence_band_eV": 1.88, "below_conduction_band_eV": 2.78}, {"charges": "0/-1", "above_valence_band_eV": 3.59, "below_conduction_band_eV": 1.06}]}, "structure": {"cell": {"a": 5.516, "b": 7.189, "c": 5.284}, "sites": [["Na", "4a", 0.0673, 0.1225, 0], ["Ga", "4a", 0.0639, 0.6262, 0.0159], ["O", "4a", 0.0398, 0.5888, 0.3617], ["O", "4a", 0.1124, 0.1632, 0.4353]], "relaxed_in": "r²SCAN", "starting_structure": "a measured one from the Crystallography Open Database"}, "ground_state": {"method": "r²SCAN", "program": "our DFT code", "energy_above_hull_meV_per_atom": 0, "magnetic_order": "none"}, "notes_on_the_results": {"notes": ["As the Fermi level rises through the gap, the defect's charge goes from +2 to +1, then 0, then −1. (+2/+1) lies 0.69 eV above the valence-band top and 3.96 eV below the conduction-band bottom. (+1/0) lies 1.88 eV above the valence-band top and 2.78 eV below the conduction-band bottom. (0/−1) lies 3.59 eV above the valence-band top and 1.06 eV below the conduction-band bottom.", "Counting from the valence-band top, the study from r²SCAN's energies, in the same gap, has (+2/+1) at 1.16 eV; (+1/0) at 2.35 eV; (0/−1) at 3.87 eV.", "At a charge of +2, with two unpaired electrons and 95% of the atoms' spin on one Mn, it has 4 O at 1.71 Å, where Ga had 4 O at 1.85 Å. At a charge of +1, with three unpaired electrons and 96% of the atoms' spin on one Mn, it has 4 O at 1.79 Å, where Ga had 4 O at 1.85 Å. At a charge of 0, with four unpaired electrons and 95% of the atoms' spin on one Mn, it has 4 O at 1.87 to 1.90 Å, where Ga had 4 O at 1.85 Å. At a charge of −1, with five unpaired electrons and 95% of the atoms' spin on one Mn, it has 4 O at 1.99 to 2.02 Å, where Ga had 4 O at 1.85 Å.", "In HSE06 some of the charge is in a band at a charge of +4, so that state is left out.", "HSE06 often makes so wide a gap too narrow, by a few tenths of an eV or, in the widest, by over 2 eV, so levels may lie further from one edge or both than is given, and one just inside the true gap may be missed."]}, "run_times": {"this_property": ["Our DFT code, r²SCAN single point (16 atoms, 48 k-points): 7 s on 4 vCPUs (AMD EPYC).", "Our DFT code, HSE06 single point with band energies (16 atoms, 36 k-points, bands at 1 k-point): 28 s on 16 vCPUs (Intel Xeon).", "Our DFT code, r²SCAN single point with band energies (16 atoms, 96 k-points, bands at 4 k-points): 17 s on 4 vCPUs (Intel Xeon 6975P-C).", "Our DFT code, r²SCAN DFPT Γ-point phonons, permittivity and Born charges with their ground state (16 atoms, 48 k-points, further k-points of its own for the field's response): 1.7 min on 4 vCPUs (Intel Xeon 6975P-C).", "pydefect, finite-size charge corrections, 45 runs: 2 to 4 s each on 4 vCPUs, summing to 1.8 min.", "Its runs, timed or not, include those on the perfect crystal, and the semilocal search for the defect's structures."]}}